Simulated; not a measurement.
{"formula": "DyCu4Ag", "space_group": "F-43m", "property": "electric field gradients and quadrupole couplings", "method": {"name": "r²SCAN", "program": "our DFT code", "known_error": "In our tests on 74 crystals, 83 quadrupole couplings of various elements lay typically 10% from the measured ones, and within 25% four times in five, though small ones can be far off."}, "notes": ["The gradients are for atoms at rest. Vzz is the tensor's principal value of largest size. A coupling is the size of eQVzz/h, for the isotope's tabulated quadrupole moment Q (Stone, IAEA, INDC(NDS)-0833, 2021).", "In our tests on five metals of lanthanides with 4f in the core, each relaxed in both codes, our DFT code's and VASP's gradients at atoms other than the lanthanide and Pt differed by up to a quarter, and small ones and their asymmetries by more.", "Any hyperfine field from the 4f moments of Dy is left out.", "The remaining notes are on the crystal's structure and ground state.", "Dy is calculated as trivalent, with its 4f electrons held in the core, so their moment and levels are left out. Its PAW file is pslibrary's, regenerated with an added f projector that was set by agreement with VASP."], "structure": {"cell": {"a": 7.068}, "sites": [["Dy", "4a", 0, 0, 0], ["Cu", "16e", 0.6239, 0.6239, 0.6239], ["Ag", "4c", 0.25, 0.25, 0.25]], "relaxed_in": "r²SCAN", "starting_structure": "a calculated one from the Materials Project"}, "values": {"sites": {"Dy": {"Vzz_1e21_V_per_m2": 0.0}, "Cu": {"Vzz_1e21_V_per_m2": -3.92, "asymmetry": 0.0, "Vzz_axis": "along ⟨111⟩", "isotope": "63Cu", "quadrupole_coupling_size_MHz": 20.9, "highest_NQR_line_MHz": 10.4}, "Ag": {"Vzz_1e21_V_per_m2": 0.0}}}, "ground_state": {"method": "r²SCAN", "program": "our DFT code", "energy_above_hull_meV_per_atom": 0, "magnetic_order_without_4f_moments": "none"}, "notes_on_the_results": {"notes": ["Among the atoms of Cu, Vzz lies along 4 different directions.", "By Löwdin's projections, Cu's d orbitals hold 9.75 electrons, and dxy + dx²−y² − (dxz + dyz)/2 − dz² is 0.00, with z along the axis of Vzz. These counts move charge from anions to cations, so they compare only between sites with like neighbours, and to about 0.03 electron. A positive imbalance makes Vzz more positive, but uneven p orbitals, which aren't counted, often outweigh it."]}, "run_times": {"this_property": ["Our DFT code, r²SCAN single point with electric field gradients, 2 runs (6 atoms): 23 s (13×13×13 k-mesh) and 38 s (17×17×17 k-mesh) on 4 vCPUs (AMD EPYC).", "Our DFT code, r²SCAN single point (6 atoms, 1,024 k-points): 16 s on 4 vCPUs (AMD EPYC).", "Together these used 5.1 vCPU-minutes."]}}